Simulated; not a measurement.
{"formula": "Y3ZrBi5", "space_group": "P6_3/mcm", "property": "optical response and colour of a metal", "method": {"name": "r²SCAN+rVV10", "program": "dft", "known_error": "In our tests on 21 metals, its reflectance near 633 nm missed the measured one by 4 percentage points in the median, but by 19 to 28 in copper, TiN and AuAl₂, and in an earlier test by 38 in VN."}, "notes": ["The spectrum is that of independent particles, without local fields or spin–orbit coupling. The free electrons' damping isn't calculated, but taken as 0.1 eV. The transitions between bands are smeared by 0.1 eV, and their lifetimes, which would smooth peaks and dips, are left out.", "A reflectance is a flat surface's at normal incidence, and the colour is that of its mirror reflection in daylight. They and ε are means over polarisations. The film is free-standing and has that mean ε, and the sunlight is AM1.5G. The sphere is far smaller than the wavelength, and a value for a range is a mean over photon energy. The dip is the lowest clear local minimum from 390 to 750 nm, and its place is only rough.", "The lowest plasmon is taken as the first energy at which ε₁ rises through zero with an ε₂ under 2, or under 5 if that zero is sharp. The strongest peak of energy loss can lie far higher. Over 8 eV ε₁ often grazes zero, so the plasmon can be many eV wide, and another zero could have counted. Its energy hasn't been tested against measurement."], "values": {"unscreened_plasma_energy_of_free_electrons_eV": 3.16, "least_unscreened_plasma_energy_over_polarisations_eV": 1.92, "polarisation_of_plasmon_and_onset": "along c", "lowest_plasmon_eV": 15.07, "interband_onset_eV": null, "reflectance_percent": {"450 nm": 53, "550 nm": 59, "633 nm": 55, "650 nm": 54}, "permittivity_at_633_nm": {"ε1": 7.5, "ε2": 27}, "dip_in_reflectance": {"wavelength_nm": 390, "reflectance_percent": 48}, "interband_ε2": {"0.5 eV": 18, "0.75 eV": 34, "1 eV": 30, "1.25 eV": 26, "1.5 eV": 28, "2 eV": 27, "3 eV": 15, "5 eV": 9.5}, "colour_CIELAB": {"L*": 80, "a*": -1, "b*": 4, "C*": 4}, "sunlight_absorbed_by_an_opaque_piece_percent": 44, "daylight_through_a_10_nm_film_percent": 18, "width_of_hyperbolic_range_eV": 0.05, "absorption_of_a_small_sphere_in_water_um2_per_um3": {"400 to 700 nm": 13, "700 to 1350 nm": 4.1}, "mean_interband_ε2_from_800_to_2500_nm": 28}, "structure": {"cell": {"a": 9.51, "c": 6.379}, "sites": [["Y", "6g", 0.3804, 0, 0.25], ["Zr", "2b", 0, 0, 0], ["Bi", "4d", "1/3", "2/3", 0], ["Bi", "6g", 0.7301, 0, 0.25]], "relaxed_in": "r²SCAN+rVV10", "starting_structure": "a guess, made by putting other elements into another crystal's structure, and relaxing or resizing it with learned potentials"}, "ground_state": {"method": "r²SCAN+rVV10", "program": "dft", "energy_above_hull_meV_per_atom": 70, "magnetic_order": "none"}, "notes_on_the_results": {"notes": ["The free electrons' plasma energy is 3.16 eV (1.9 across c and 4.8 along c). The plasmon is given for light polarised along c, where the crystal conducts best. That polarisation's ε₁ first rises through zero at 0.66 eV, but with an ε₂ of 29 that is too damped to count as a plasmon. The lowest zero that is sharp, or has little loss, is the plasmon at 15.07 eV.", "Up to 8 eV, the mean ε₂ of the transitions between bands has a local peak of 35 at 0.8 eV. For light polarised along c, the ε₂ of the transitions between bands is already over 1 at 0.3 eV, the lowest energy that is looked at, so no onset is given. A clear window, in which it stays under 1 just above the plasmon, is looked for only where the plasmon lies under 5 eV.", "At 633 nm, depending on the polarisation, it reflects 53% across c and 59% along c, a contrast of 6 points.", "The absorption of a small sphere of it in water has no strong, clear peak between 0.5 and 5 eV, but rises to 56 μm² per μm³ by 5 eV. The sphere's plasmon needs ε₁ near −3.5 and a small ε₂.", "From 0.52 eV to 0.57 eV the crystal is hyperbolic: ε₁ is negative for one polarisation and positive for another, and in both larger in size than ε₂. The loss matters least at 0.56 eV, where ε is 27 + 23i across c and −29 + 25i along c. Its lower end is set by the positive ε₁, and just beyond it ε is 22 + 23i across c. Its upper end is set by the negative ε₁, and just beyond it ε is −22 + 25i along c."]}, "run_times": {"this_property": ["r²SCAN+rVV10 single point with independent-particle optics (18 atoms, 175 k-points, 298 bands, k·p interpolation between the k-points): 62 s on 16 vCPUs (AMD EPYC)."]}}